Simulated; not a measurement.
{"formula": "NaCe3Br8", "space_group": "R-3m", "property": "band gap", "method": {"name": "HSE06, without phonons or spin–orbit coupling", "program": "dft", "known_error": "In our tests HSE06 and r²SCAN disagreed on which magnets are half-metals, as on Co₂MnSi and Co₂FeSi, and we have no test of one spin's gap against measurement."}, "notes": ["HSE06 exaggerates a metal's splitting of the spins, and can make a half-metal of one that really has no such gap, or no moments.", "The calculation keeps the crystal's symmetry, so it could miss a gap that needs orbitals or charges to order, or atoms to pair.", "The remaining notes are on the crystal's structure and ground state.", "r²SCAN+U can choose the wrong magnetic order, or give one to a crystal that really has none."], "caution": "The crystal's structure or ground state is in some doubt; see the notes after the results.", "values": {"band_gap_eV": 0.0, "gap_of_one_spin_eV": 5.07, "sizes_of_the_largest_moments_within_atomic_spheres_μB": {"Ce": 1.24}}, "structure": {"cell": {"a": 8.429, "c": 21.161}, "sites": [["Na", "3a", 0, 0, 0], ["Ce", "9d", 0.5, 0, 0.5], ["Br", "6c", 0, 0, 0.2556], ["Br", "18h", 0.1659, 0.8341, 0.0838]], "relaxed_in": "r²SCAN+U (U = 1 eV on Ce)", "starting_structure": "a calculated one from the Alexandria database"}, "ground_state": {"method": "r²SCAN+U", "program": "dft", "energy_above_hull_meV_per_atom": 70, "band_gap_eV": 0.0, "magnetic_order": "ferromagnetic", "kind_of_order_is_decided_in_this_method": false}, "notes_on_the_results": {"notes": ["It is a half-metal in HSE06: the minority spin has a gap of 5.07 eV, with the Fermi level about 4.7 eV above the gap's lower edge.", "In r²SCAN+U it is a half-metal too.", "The remaining notes are on the crystal's structure and ground state.", "The magnetic order is undecided, since the lowest states are too close to rank with confidence.", "The crystal comes out as a metal with its U, which suits insulators: a U favours moments, and an order of charges or orbitals that would open a gap can be missed."]}, "run_times": {"this_property": ["HSE06 single point with band energies (12 atoms, 50 k-points, bands at 4 k-points, spin-polarised): 12 min on 16 vCPUs (AMD EPYC).", "HSE06 single point with band energies (12 atoms, 50 k-points, bands at 4 k-points, spin-polarised): 2.7 min on 32 vCPUs (AMD EPYC).", "PBEsol+U single point, 2 runs (12 atoms, 9 k-points, spin-polarised): 7 to 49 s each on 4 vCPUs (AMD EPYC).", "PBEsol+U search for the lowest filling of the orbitals (12 atoms, 9 k-points, spin-polarised, light settings): 29 s on 4 vCPUs (AMD EPYC).", "Together these used 4.8 vCPU-hours."]}}